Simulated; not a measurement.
{"molecule": "SiH3(SiMe3)", "what": "How (trimethylsilyl)silane ionises, takes up an electron and breaks into ions, in the gas", "formula": "C3H12Si2", "ligands": {"SiMe3": "trimethylsilyl"}, "about": "Each species is calculated as one molecule in vacuum, in its lowest form found. Molecules are chosen to fill series, and some have never been made.", "series": ["The ions of MH3(SiMe3), in the gas", "The ions of Si(SiMe3)X3, in the gas", "The ions of SiH3X, in the gas", "Ions by the loss of H from MH3(SiMe3), in the gas", "Ions by the loss of X from Si(SiMe3)X3, in the gas", "Ions by the loss of H from SiH3X, in the gas", "Ions by the loss of SiMe3 from MH3(SiMe3), in the gas", "Ions by the loss of SiMe3 from Si(SiMe3)X3, in the gas", "Ions by the loss of X from SiH3X, in the gas"], "method": {"program": "PySCF 2.15.1, with density fitting. Our own code converges most of its orbitals, by direct minimisation, moves the atoms, and does some of its sums in a faster order.", "structures": "Relaxed in ωB97X-D3(BJ) and def2-TZVP (def2-SVP on C and H past 12 atoms), with core potentials beyond Kr, and with diffuse s and p functions for an anion. Differences of its forces gave the harmonic vibrations. Hirshfeld's charges and spins rest on spherical, spin-restricted Hartree–Fock atoms in their ground configurations, with fractional fillings.", "search": "A neutral's shapes, conformers and spins were searched with the learned potential OrbMol-v2, and then with DFT. Each ion was relaxed in its likely spins, first in def2-SVP, from the neutral's structure, from forms that the potential proposed and, with up to 8 atoms, from stretched and bent ones. It's the lowest form that any start reached, even if its bonds changed. Other isomers weren't searched for, and may lie lower.", "energies": "Differences of single points on those structures, with all electrons and scalar relativity (X2C), in x2c-TZVPPall with diffuse s, p and d functions (on H, x2c-TZVPall with a diffuse s). Each electronic state is the lowest found in ωB97X-D3(BJ), and the other methods start from it. Open shells are unrestricted, and so is a singlet where that was found to lower it. The main method is ωB97M-V, whose VV10 term is added after convergence, and B2GP-PLYP is a double hybrid. Each species has the spin that is lowest in ωB97M-V, unless all three other functionals put another lower. PBE0, and r²SCAN more so, tend to spread a hole or an extra electron too widely, which makes such ions too stable. An anion counts only if it holds its electron, in ωB97M-V and at its own structure, since the energy of one that doesn't depends on the basis.", "CCSD(T)": "On BHandHLYP's determinant of the same state, in x2c-QZVPPall with diffuse s to f functions (on H, x2c-TZVPPall with diffuse s and p). The empty orbitals are cut to the natural ones with fillings over about 10⁻⁴, and MP2 adds the rest. The valence is correlated, with the outer core of groups 1 to 12 and the filled d shell of groups 13 and 14. It isn't extrapolated to a complete basis.", "shared_terms": "Every method's value includes the same spin–orbit shift, from two-component X2C with Boettger's screening, in a split-valence basis, with 30% exact and 70% non-collinear Slater exchange, whose spin part is scaled where a transition metal's spin would otherwise change. In tests that scaling itself lowered a state by up to 0.14 eV (2% of an ionisation energy), and which states had it isn't recorded. The shift can also miss much of a degenerate level's lowering, which matters most in small radicals of heavy metals. Adiabatic values and thresholds are for 0 K, with the same unscaled zero-point energies. Vertical ones have none. An affinity is positive where the anion lies below the neutral.", "neutrals_whose_search_was_refined_in_PBE0-D3(BJ)_in_dft": ["SiH3(SiMe3)", "SiH3", "SiMe3"]}, "checks_against_measurements": ["On 58 measured vertical ionisation energies of main-group molecules (all closed-shell, and mostly halides, hydrides and organics), ωB97M-V is off by a mean of 0.14 eV (1.3%), which passes the limit of 3% that was set beforehand, as do its trends. Its mean signed error is -0.7%, and its largest is 0.64 eV. Its differences between related molecules are 8% off, and 123 of the 123 that are clearly not zero have the right sign. The other methods' mean errors are PBE0-D3(BJ) 2.6% on 58, r²SCAN-D4 3.9% on 58, B2GP-PLYP-D3(BJ) 1.5% on 58, CCSD(T) 0.8% on 57.", "On 34 measured adiabatic ionisation energies of main-group molecules (mostly small hydrides, halides and alkyls, and none of Ga, In, Sn or Zn), ωB97M-V is off by a mean of 0.16 eV (1.6%), which passes the limit of 3% that was set beforehand, as do its trends. Its mean signed error is -1.5%, and its largest is 0.49 eV. Its differences between related molecules are 6% off, and 62 of the 63 that are clearly not zero have the right sign. The other methods' mean errors are PBE0-D3(BJ) 2.0% on 52, r²SCAN-D4 2.6% on 52, B2GP-PLYP-D3(BJ) 1.4% on 52, CCSD(T) 0.7% on 52. Cases that ωB97M-V was probably fitted to don't count for it.", "On 16 measured thresholds of dissociative ionisation (of halomethanes, three hydrides and three carbonyls), ωB97M-V is off by a mean of 0.25 eV (2.1%), which passes the limit of 3% that was set beforehand, as do its trends. It had no case like this one, so this counts as unchecked.", "Vertical affinities and the other thresholds have no check of their own."], "check_of_the_search": "120 of these molecules, of up to 25 atoms, were drawn at random and calculated again from other starts, with twice the search. Of 63 main-group ones, 59 kept their ionisation energies and adiabatic affinity within 0.05 eV (about 0.5% of an ionisation energy), and in 1 a value changed by over 0.2 eV or only one search found the ion. Of 57 with a transition metal, 54 kept their ionisation energies and adiabatic affinity within 0.05 eV (about 0.5% of an ionisation energy), and in none a value changed by over 0.2 eV or only one search found the ion.", "check_in_a_second_code": "Psi4 1.11 repeated ωB97M-V's single points for 56 small molecules drawn at random, from its own first guess and with no search for the electronic state. Of 99 adiabatic ionisation energies and affinities, 88 agree within 0.02 eV (about 0.2% of an ionisation energy, or 1% of an affinity), and 9 differ by over 0.1 eV. In 8 of those Psi4's total energies are the higher, as they would be if it stopped in a higher state. The median difference is 0.3 meV. ", "ionisation": {"vertical_ionisation_energy": {"eV": {"ωB97M-V": 9.53, "PBE0-D3(BJ)": 9.33, "r²SCAN-D4": 9.24, "B2GP-PLYP-D3(BJ)": 9.47, "CCSD(T)": 9.61}, "agreement": "They agree on its sign, and span 0.37 eV (4% of ωB97M-V's).", "of_which_eV": {"spin–orbit": 0.0}}, "adiabatic_ionisation_energy": {"eV": {"ωB97M-V": 8.58, "PBE0-D3(BJ)": 8.41, "r²SCAN-D4": 8.34, "B2GP-PLYP-D3(BJ)": 8.48, "CCSD(T)": 8.63}, "agreement": "They agree on its sign, and span 0.29 eV (3% of ωB97M-V's).", "of_which_eV": {"zero-point": -0.05, "spin–orbit": 0.0}}, "the_ion's_relaxation_from_the_neutral's_structure_in_ωB97M-V_eV": -0.9, "the_orbital_that_is_emptied_in_ωB97M-V": {"percent_on": {"Si 3p": 61, "H 1s": 16, "C 2p": 16}, "rms_radius_Å": 2.0, "without_that_electron_it_is_a": "doublet"}}, "attachment": {"notes": ["At the neutral's structure, SiH3(SiMe3)⁻ isn't bound in these calculations, so no vertical affinity is given.", "No form of SiH3(SiMe3)⁻ was found that holds its electron and lies less than 1 eV above SiH3(SiMe3), in ωB97X-D3(BJ) and without zero-point energy."]}, "breaking": {"a_threshold_is": "The least energy that an electron has to bring, for two parts at rest in their lowest forms. An ion can appear later than that, since no barrier or rate of breaking is calculated, and attachment happens only at the molecule's resonances, which aren't calculated either. A negative threshold means that the step gives out energy. To break a bond into neutrals or an ion pair, an electron usually has to excite the molecule first, which can take several eV more than the energy given. Only the breaks that are listed were calculated, and another, such as one within a ligand or the loss of H2 or HX, may need less.", "breaks": [{"parts": [{"species": "SiH2(SiMe3)", "name": "dihydrido(trimethylsilyl)silicon", "spins": {"SiH2(SiMe3)": "doublet", "SiH2(SiMe3)⁺": "singlet", "SiH2(SiMe3)⁻": "singlet"}, "in_ωB97M-V_eV": {"adiabatic ionisation energy": 6.93, "adiabatic electron affinity": 1.63}}, {"species": "H", "name": "hydrogen atom", "spins": {"H": "doublet", "H⁺": "singlet", "H⁻": "singlet"}, "in_ωB97M-V_eV": {"adiabatic ionisation energy": 13.45, "adiabatic electron affinity": 0.76}}], "thresholds": [{"bond dissociation energy at 0 K": "SiH3(SiMe3) → SiH2(SiMe3) + H", "eV": {"ωB97M-V": 3.77, "PBE0-D3(BJ)": 3.56, "r²SCAN-D4": 3.56, "B2GP-PLYP-D3(BJ)": 3.66, "CCSD(T)": 3.74}, "agreement": "They agree on its sign, and span 0.21 eV (6% of ωB97M-V's).", "of_which_eV": {"zero-point": -0.26, "spin–orbit": 0.0}}, {"dissociative ionisation": "e⁻ + SiH3(SiMe3) → SiH2(SiMe3)⁺ + H + 2 e⁻", "eV": {"ωB97M-V": 10.7, "PBE0-D3(BJ)": 10.69, "r²SCAN-D4": 10.8, "B2GP-PLYP-D3(BJ)": 10.67, "CCSD(T)": 10.85}, "agreement": "They agree on its sign, and span 0.18 eV (2% of ωB97M-V's).", "of_which_eV": {"zero-point": -0.25, "spin–orbit": 0.0}, "dissociation_energy_of_SiH3(SiMe3)⁺_into_these_in_ωB97M-V_eV": 2.13}, {"dissociative ionisation": "e⁻ + SiH3(SiMe3) → SiH2(SiMe3) + H⁺ + 2 e⁻", "eV": {"ωB97M-V": 17.22, "PBE0-D3(BJ)": 17.2, "r²SCAN-D4": 17.17, "B2GP-PLYP-D3(BJ)": 17.24, "CCSD(T)": 17.34}, "agreement": "They agree on its sign, and span 0.17 eV (1% of ωB97M-V's).", "of_which_eV": {"zero-point": -0.26, "spin–orbit": 0.0}, "dissociation_energy_of_SiH3(SiMe3)⁺_into_these_in_ωB97M-V_eV": 8.65}, {"dissociative attachment": "e⁻ + SiH3(SiMe3) → SiH2(SiMe3)⁻ + H", "eV": {"ωB97M-V": 2.14, "PBE0-D3(BJ)": 2.1, "r²SCAN-D4": 2.12, "B2GP-PLYP-D3(BJ)": 2.21, "CCSD(T)": 2.14}, "agreement": "They agree on its sign, and span 0.11 eV (5% of ωB97M-V's).", "of_which_eV": {"zero-point": -0.31, "spin–orbit": 0.0}}, {"dissociative attachment": "e⁻ + SiH3(SiMe3) → SiH2(SiMe3) + H⁻", "eV": {"ωB97M-V": 3.01, "PBE0-D3(BJ)": 2.98, "r²SCAN-D4": 2.88, "B2GP-PLYP-D3(BJ)": 3.15, "CCSD(T)": 3.02}, "agreement": "They agree on its sign, and span 0.27 eV (9% of ωB97M-V's).", "of_which_eV": {"zero-point": -0.26, "spin–orbit": 0.0}}, {"ion pair": "e⁻ + SiH3(SiMe3) → SiH2(SiMe3)⁺ + H⁻ + e⁻", "eV": {"ωB97M-V": 9.94, "PBE0-D3(BJ)": 10.11, "r²SCAN-D4": 10.12, "B2GP-PLYP-D3(BJ)": 10.16, "CCSD(T)": 10.13}, "agreement": "They agree on its sign, and span 0.22 eV (2% of ωB97M-V's).", "of_which_eV": {"zero-point": -0.25, "spin–orbit": 0.0}}]}, {"parts": [{"species": "SiH3", "name": "silyl radical", "spins": {"SiH3": "doublet", "SiH3⁺": "singlet", "SiH3⁻": "singlet"}, "in_ωB97M-V_eV": {"adiabatic ionisation energy": 7.97, "adiabatic electron affinity": 1.45}}, {"species": "SiMe3", "name": "trimethylsilyl radical", "spins": {"SiMe3": "doublet", "SiMe3⁺": "singlet", "SiMe3⁻": "singlet"}, "in_ωB97M-V_eV": {"adiabatic ionisation energy": 6.05, "adiabatic electron affinity": 0.92}}], "thresholds": [{"bond dissociation energy at 0 K": "SiH3(SiMe3) → SiH3 + SiMe3", "eV": {"ωB97M-V": 3.41, "PBE0-D3(BJ)": 3.25, "r²SCAN-D4": 3.1, "B2GP-PLYP-D3(BJ)": 3.31, "CCSD(T)": 3.35}, "agreement": "They agree on its sign, and span 0.31 eV (9% of ωB97M-V's).", "of_which_eV": {"zero-point": -0.13, "spin–orbit": 0.0}}, {"dissociative ionisation": "e⁻ + SiH3(SiMe3) → SiH3⁺ + SiMe3 + 2 e⁻", "eV": {"ωB97M-V": 11.38, "PBE0-D3(BJ)": 11.47, "r²SCAN-D4": 11.44, "B2GP-PLYP-D3(BJ)": 11.32, "CCSD(T)": 11.44}, "agreement": "They agree on its sign, and span 0.15 eV (1% of ωB97M-V's).", "of_which_eV": {"zero-point": -0.1, "spin–orbit": 0.0}, "dissociation_energy_of_SiH3(SiMe3)⁺_into_these_in_ωB97M-V_eV": 2.81}, {"dissociative ionisation": "e⁻ + SiH3(SiMe3) → SiH3 + SiMe3⁺ + 2 e⁻", "eV": {"ωB97M-V": 9.46, "PBE0-D3(BJ)": 9.48, "r²SCAN-D4": 9.4, "B2GP-PLYP-D3(BJ)": 9.47, "CCSD(T)": 9.6}, "agreement": "They agree on its sign, and span 0.20 eV (2% of ωB97M-V's).", "of_which_eV": {"zero-point": -0.15, "spin–orbit": 0.0}, "dissociation_energy_of_SiH3(SiMe3)⁺_into_these_in_ωB97M-V_eV": 0.88}, {"dissociative attachment": "e⁻ + SiH3(SiMe3) → SiH3⁻ + SiMe3", "eV": {"ωB97M-V": 1.96, "PBE0-D3(BJ)": 1.93, "r²SCAN-D4": 1.83, "B2GP-PLYP-D3(BJ)": 2.06, "CCSD(T)": 1.97}, "agreement": "They agree on its sign, and span 0.23 eV (12% of ωB97M-V's).", "of_which_eV": {"zero-point": -0.18, "spin–orbit": 0.0}}, {"dissociative attachment": "e⁻ + SiH3(SiMe3) → SiH3 + SiMe3⁻", "eV": {"ωB97M-V": 2.49, "PBE0-D3(BJ)": 2.53, "r²SCAN-D4": 2.42, "B2GP-PLYP-D3(BJ)": 2.53, "CCSD(T)": 2.43}, "agreement": "They agree on its sign, and span 0.11 eV (4% of ωB97M-V's).", "of_which_eV": {"zero-point": -0.19, "spin–orbit": 0.0}}, {"ion pair": "e⁻ + SiH3(SiMe3) → SiH3⁻ + SiMe3⁺ + e⁻", "eV": {"ωB97M-V": 8.01, "PBE0-D3(BJ)": 8.17, "r²SCAN-D4": 8.13, "B2GP-PLYP-D3(BJ)": 8.23, "CCSD(T)": 8.23}, "agreement": "They agree on its sign, and span 0.22 eV (3% of ωB97M-V's).", "of_which_eV": {"zero-point": -0.2, "spin–orbit": 0.0}}]}], "notes": ["In ωB97M-V the lowest dissociative ionisation here is e⁻ + SiH3(SiMe3) → SiH3 + SiMe3⁺ + 2 e⁻, at 9.46 eV. It's the lowest in the other methods too.", "In ωB97M-V the lowest dissociative attachment here is e⁻ + SiH3(SiMe3) → SiH3⁻ + SiMe3, at 1.96 eV. It's the lowest in the other methods too."]}, "structures": [{"species": "SiH3(SiMe3)", "spin": "singlet", "in_ωB97X-D3(BJ)": {"parts": [{"part": "Si", "count": 1, "Hirshfeld_charge_e": 0.17}, {"part": "H", "count": 3, "distances_Å": {"Si–H": 1.492}, "Hirshfeld_charge_e": -0.08}, {"part": "SiMe3", "count": 1, "distances_Å": {"Si–Si": 2.335}, "Hirshfeld_charge_e": 0.06}], "angles_degrees": {"H–Si–H": [108], "H–Si–Si": [111]}, "zero_point_energy_eV": 3.716, "atoms_Å": "Si 0.000 0.000 0.000; H -0.226 -1.431 -0.354; H -1.246 0.749 -0.335; H 1.087 0.516 -0.882; C -0.850 -0.421 3.310; Si 0.554 0.242 2.255; C 2.125 -0.721 2.611; C 0.825 2.060 2.630; H -1.032 -1.488 3.106; H -1.786 0.125 3.117; H -0.611 -0.317 4.381; H 1.993 -1.793 2.395; H 2.965 -0.354 2.001; H 2.407 -0.621 3.672; H 1.642 2.476 2.020; H 1.088 2.202 3.691; H -0.083 2.649 2.425"}}, {"species": "SiH3(SiMe3)⁺", "spin": "doublet", "⟨S²⟩_in_ωB97M-V": 0.75, "starts_relaxed": {"by the learned potential": 20, "by DFT": 2}, "in_ωB97X-D3(BJ)": {"parts": [{"part": "Si", "count": 1, "Hirshfeld_charge_e": 0.44, "Hirshfeld_spin": 0.45}, {"part": "H", "count": 3, "distances_Å": {"Si–H": 1.477}, "Hirshfeld_charge_e": -0.02, "Hirshfeld_spin": 0.03}, {"part": "SiMe3", "count": 1, "distances_Å": {"Si–Si": 2.638}, "Hirshfeld_charge_e": 0.61, "Hirshfeld_spin": 0.46}], "angles_degrees": {"H–Si–H": [117], "H–Si–Si": [101]}, "zero_point_energy_eV": 3.665, "atoms_Å": "Si 0.000 0.000 0.000; H -0.265 -1.452 -0.064; H -1.147 0.865 0.343; H 0.963 0.539 -0.982; C 0.185 -0.533 3.405; Si 1.420 0.150 2.218; C 2.833 -0.935 1.742; C 1.717 1.969 2.254; H -0.087 -1.574 3.175; H -0.724 0.084 3.465; H 0.657 -0.527 4.406; H 2.517 -1.968 1.535; H 3.393 -0.540 0.881; H 3.526 -0.966 2.603; H 2.293 2.317 1.384; H 2.317 2.185 3.158; H 0.782 2.544 2.333"}}], "run_times": ["ωB97X-D3(BJ) relaxations of a neutral species, with its vibrations, and its single points in four functionals and with spin–orbit coupling, and its ions at that structure, its Hartree–Fock orbitals and its dipole in small fields, in PySCF (17 atoms): 359 s on 8 vCPUs (AMD EPYC).", "CCSD(T) in a quadruple-zeta basis, in PySCF, 12 runs (13 to 17 atoms): 74 to 1,246 s each on 8 vCPUs (AMD EPYC, Intel Xeon).", "search over the ions' shapes, conformers and spins, with the learned potential OrbMol-v2, 4 runs (4 to 17 atoms): 14 to 62 s each on 4 vCPUs (AMD EPYC).", "ωB97X-D3(BJ) relaxations of a cation, with its vibrations, and its single points in four functionals and with spin–orbit coupling, in PySCF (17 atoms): 304 s on 8 vCPUs (AMD EPYC).", "ωB97X-D3(BJ) relaxations of an anion, in PySCF (17 atoms): 261 s on 8 vCPUs (Intel Xeon).", "search over shapes, conformers and spins, with the learned potential OrbMol-v2 (16 atoms): 28 s on 4 vCPUs (AMD EPYC).", "ωB97X-D3(BJ) relaxations of a neutral species, with its vibrations, and its single points in four functionals and with spin–orbit coupling, and its ions at that structure, its Hartree–Fock orbitals and its dipole in small fields, in PySCF, 4 runs (1 to 16 atoms): 6 to 820 s each on 4 vCPUs (AMD EPYC, Intel Xeon).", "ωB97X-D3(BJ) relaxations of a cation, with its vibrations, and its single points in four functionals and with spin–orbit coupling, in PySCF, 4 runs (1 to 16 atoms): 4 to 347 s each on 4 vCPUs (AMD EPYC).", "ωB97X-D3(BJ) relaxations of an anion, with its vibrations, and its single points in four functionals and with spin–orbit coupling, in PySCF, 4 runs (1 to 16 atoms): 4 to 460 s each on 4 vCPUs (AMD EPYC).", "CCSD(T) in a quadruple-zeta basis, in PySCF, 6 runs (1 to 4 atoms): 4 to 25 s each on 4 vCPUs (AMD EPYC)."]}